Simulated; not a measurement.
{"fragment": "Si(CH3)2", "formula": "SiC2H6", "face": "Ir(111)", "about": "Part of a network of reactions for the thermal atomic layer deposition of Ir on itself. The slab was cut from the crystal at rev-vdW-DF2's lattice (a = 3.859 Å), and is 11.1 Å thick, with its lowest 67% of atoms held. In rev-vdW-DF2's tests of this slab with Cl, CO and an adatom, a finer k-mesh than the energies' moved an energy of adsorption by up to 0.02 eV (1.0%), a wider cell (where the site was the same) by 0.05 eV (2.3%), and more held layers by 0.06 eV (2.9%), where the percentages are of those energies' mean size.", "method": "Plane-wave PAW DFT. rev-vdW-DF2 made the structures and vibrations, from starts that learned potentials proposed, and r²SCAN+rVV10, optB88-vdW and RPBE are single points on those structures. optB88-vdW is close kin to rev-vdW-DF2, so their agreement shows little, and RPBE has no dispersion, so it binds large fragments too weakly. A star marks what is adsorbed. Each fragment is alone in its cell on a clean face, where a film that grows is crowded and rough. Energies are electronic, with no zero-point energy unless they say so. The slab is Ir96, with its lowest 64 atoms held, in a cell of 1.03 nm² by 27.5 Å, with a dipole correction. Its k-mesh is 2×2 shifted for structures and 3×3 shifted for energies, which are extrapolated from a Gaussian smearing of 0.2 eV. Each energy had a search for lower electronic states. rev-vdW-DF2's also tested for a magnet, and the other methods have spin only where it found one. Free molecules and solids were relaxed in rev-vdW-DF2 too, in cells and meshes of their own, and each method has one cutoff for them and the slab. Atoms count as bonded within 1.22 times the sum of their covalent radii plus 0.1 Å, and hollows of different stacking aren't told apart. Wavenumbers are with the slab held still, so by the reduced mass the stretch of a bond to one of its atoms is too low, by up to about half where that atom is much the lighter.", "search": "The learned potential PET-MAD relaxed 112 starts, which were made by docking it at random sites. It then tried 64 changes to the lowest. Another learned potential relaxed 144 more starts. DFT relaxed 2 of the proposed structures.", "known_errors": ["Against 9 binding energies of H, O and small molecules on Ru, Rh and Ir, derived from measurements, the mean absolute error was 0.33 eV (29% of the mean size) in rev-vdW-DF2, 0.49 (43%) in r²SCAN+rVV10, 0.33 (29%) in optB88-vdW and 0.29 (25%) in RPBE. In rev-vdW-DF2, all of them were too strong. RPBE's error is mostly that of NH₃ and two alkanes, which it binds too weakly or not at all. In rev-vdW-DF2, 7 differences between them of over 0.2 eV (0.61 on average) were 25% off, and 100% had the right sign. So rev-vdW-DF2 missed our pass mark (0.2 eV and 25%, with differences under 50% off and 85% right in sign). Trends between faces are barely tested. No measured case had a halogen, a precursor or a large ligand, or was on Mo or a compound.", "A random 75 early fragments were searched again, about three times as hard and from another seed. In rev-vdW-DF2 that found a state over 0.1 eV lower (3% of a mean formation energy) in 6 of them, by at most 0.8 eV. The larger ones among them had had about 50 to 65 starts on PET-MAD, where later ones have 112."], "formation_energy_eV": {"reaction": "2 CH4(g) + SiH4(g) → Si(CH3)2* + 3 H2(g)", "rev-vdW-DF2": -1.47, "r²SCAN+rVV10": -1.67, "optB88-vdW": -1.42, "RPBE": -0.49, "range": "1.18 eV, 93% of their mean size (0.25 eV without RPBE)", "signs": "agree"}, "in_rev-vdW-DF2": {"bonded": "Si to 2 Ir", "bonds_to_the_slab_Å": {"Si5–Ir(s)": [2.39, 2.4]}, "own_bonds_Å": {"C1–H2": 1.1, "C1–H3": 1.1, "C1–H4": 1.1, "C1–Si5": 1.89, "Si5–C6": 1.89, "C6–H7": 1.1, "C6–H8": 1.1, "C6–H9": 1.1}, "bader_charge_e": 0.88, "bader_charges_e": {"C1": -0.71, "H2": 0.02, "H3": 0.02, "H4": 0.02, "Si5": 2.17, "C6": -0.71, "H7": 0.02, "H8": 0.02, "H9": 0.02}, "work_function_eV": {"clean": 5.75, "with_it": 5.1}, "d_band_centre_of_the_bonded_atoms_when_clean_eV": -2.13, "largest_move_of_a_slab_atom_Å": 0.1, "wavenumbers_cm-1": "57 86 101 121 152 155 195 225 314 648 649 689 720 730 825 1216 1228 1370 1370 1382 1388 2909 2912 2979 2984 2996 3000", "poses_and_their_eV_above_it_on_the_structures_mesh": [["Si to 2 Ir", 0.0], ["Si to 2 Ir", 0.02]], "structure_Å": "C1 0.00 0.00 3.20; H2 0.41 -0.79 3.85; H3 -0.48 0.76 3.84; H4 0.84 0.48 2.68; Si5 -1.29 -0.75 2.04; C6 -2.59 -1.50 3.18; H7 -3.00 -0.71 3.83; H8 -3.43 -1.98 2.65; H9 -2.12 -2.27 3.82; Ir(s) -0.58 -1.94 0.10; Ir(s) -1.97 0.47 0.10"}, "run_times": ["a search for a fragment's poses with the learned potential PET-MAD (105 atoms): 917 s on 16 vCPUs (Intel Xeon).", "relaxations with a learned potential, and not DFT (105 atoms): 25 s on one shared H100.", "rev-vdW-DF2 relaxation of a slab, 3 runs (96 to 105 atoms): 58 to 994 s each on 16 vCPUs (AMD EPYC, Intel Xeon).", "rev-vdW-DF2 single point on a slab, with a search for lower electronic states, 3 runs (96 to 105 atoms): 30 to 896 s each on 16 vCPUs (AMD EPYC).", "r²SCAN+rVV10 single point on a slab, with a search for lower electronic states, 2 runs (96 to 105 atoms): 206 to 236 s each on 16 vCPUs (AMD EPYC).", "optB88-vdW single point on a slab, with a search for lower electronic states, 2 runs (96 to 105 atoms): 52 to 265 s each on 16 vCPUs (AMD EPYC, Intel Xeon).", "RPBE single point on a slab, with a search for lower electronic states, 2 runs (96 to 105 atoms): 39 to 76 s each on 16 vCPUs (AMD EPYC).", "rev-vdW-DF2 force constants of an adsorbate by finite differences in the DFT code, 2 runs (105 atoms): 634 to 1,446 s each on 16 vCPUs (AMD EPYC, Intel Xeon)."]}